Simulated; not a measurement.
{"formula": "Sc4MgAg5", "space_group": "P4/mmm", "property": "optical response and colour of a metal", "method": {"name": "r²SCAN", "program": "dft", "known_error": "In our tests on 21 metals, its reflectance near 633 nm missed the measured one by 4 percentage points in the median, but by 19 to 28 in copper, TiN and AuAl₂, and in an earlier test by 38 in VN."}, "notes": ["The spectrum is that of independent particles, without local fields or spin–orbit coupling. The free electrons' damping isn't calculated, but taken as 0.1 eV. The transitions between bands are smeared by 0.1 eV, and their lifetimes, which would smooth peaks and dips, are left out.", "A reflectance is a flat surface's at normal incidence, and the colour is that of its mirror reflection in daylight. They and ε are means over polarisations. The film is free-standing and has that mean ε, and the sunlight is AM1.5G. The sphere is far smaller than the wavelength, and a value for a range is a mean over photon energy.", "r²SCAN puts the filled d bands of Ag too high, so any transitions from them begin too low, in a true metal by some tenths of an eV.", "The lowest plasmon is taken as the first energy at which ε₁ rises through zero with an ε₂ under 2, or under 5 if that zero is sharp. The strongest peak of energy loss can lie far higher. Over 8 eV ε₁ often grazes zero, so the plasmon can be many eV wide, and another zero could have counted. Its energy hasn't been tested against measurement."], "structure": {"cell": {"a": 3.397, "c": 16.974}, "sites": [["Sc", "2g", 0, 0, 0.1966], ["Sc", "2g", 0, 0, 0.3988], ["Mg", "1a", 0, 0, 0], ["Ag", "1d", 0.5, 0.5, 0.5], ["Ag", "2h", 0.5, 0.5, 0.0969], ["Ag", "2h", 0.5, 0.5, 0.2971]], "relaxed_in": "r²SCAN", "starting_structure": "a calculated one from the Alexandria database"}, "values": {"unscreened_plasma_energy_of_free_electrons_eV": 4.73, "least_unscreened_plasma_energy_over_polarisations_eV": 4.51, "polarisation_of_plasmon_and_onset": "none, as they are those of the mean ε", "lowest_plasmon_eV": 11.02, "interband_onset_eV": null, "reflectance_percent": {"450 nm": 44, "550 nm": 43, "633 nm": 48, "650 nm": 51}, "permittivity_at_633_nm": {"ε1": -2.6, "ε2": 8.4}, "interband_ε2": {"0.5 eV": 56, "0.75 eV": 25, "1 eV": 14, "1.25 eV": 11, "1.5 eV": 10, "2 eV": 8.3, "3 eV": 8.4, "5 eV": 5.4}, "plasmonic_quality_−ε1/ε2_at_633_nm": 0.3, "colour_CIELAB": {"L*": 72, "a*": 4, "b*": 0, "C*": 4}, "sunlight_absorbed_by_an_opaque_piece_percent": 39, "daylight_through_a_10_nm_film_percent": 42, "width_of_hyperbolic_range_eV": 0.0, "absorption_of_a_small_sphere_in_water_um2_per_um3": {"400 to 700 nm": 27, "700 to 1350 nm": 8.3}, "mean_interband_ε2_from_800_to_2500_nm": 20}, "ground_state": {"method": "r²SCAN", "program": "dft", "energy_above_hull_meV_per_atom": 11, "magnetic_order": "none"}, "notes_on_the_results": {"notes": ["The free electrons' plasma energy is 4.73 eV (4.8 across c and 4.5 along c). The mean ε₁ first rises through zero at 3.97 eV, but with an ε₂ of 4.6 that is too damped to count as a plasmon. With such a loss a zero counts only if its width is under a fifth of its energy, and this one's width is 1.42 eV. The lowest zero that is sharp, or has little loss, is the plasmon at 11.02 eV.", "Up to 8 eV, the mean ε₂ of the transitions between bands has a local peak of 8.4 at 5.8 eV. It is already over 1 at 0.3 eV, the lowest energy that is looked at, so no onset is given. A clear window, in which it stays under 1 just above the plasmon, is looked for only where the plasmon lies under 5 eV.", "At 633 nm, by axis, ε is −1.4 + 9.3i across c and −4.8 + 6.7i along c. Depending on the polarisation, it reflects 45% across c and 56% along c, a contrast of 11 points.", "Between 0.5 and 5 eV, a small sphere of it in water absorbs with its most prominent peak at 3.81 eV, where its cross-section for each volume is 66 μm² per μm³ and ε is −1.3 + 5.2i for the polarisation that absorbs most. The sphere's plasmon needs ε₁ near −3.5 and a small ε₂.", "From 2.41 eV to 3.36 eV, ε₁ is negative for one polarisation and positive for another, and that is the widest of several such stretches. But to count as hyperbolic it has to be larger in size than ε₂ in both, and no such range is 0.05 eV wide. Within that stretch it comes nearest at 2.92 eV, where ε is −2.3 + 9.1i across c and 0.66 + 8.1i along c."]}, "run_times": {"this_property": ["r²SCAN single point with independent-particle optics (10 atoms, 324 k-points, 162-point k-mesh for the optics, 155 bands, k·p interpolation between the k-points): 97 s on 4 vCPUs (AMD EPYC)."]}}